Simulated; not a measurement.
{"formula": "NaZn2(HPO4)(PO4)", "space_group": "P-1", "property": "spin–orbit splittings at the band edges", "method": {"name": "r²SCAN with spin–orbit coupling", "program": "dft", "known_error": "In our tests on 11 semiconductors with no atom heavier than tellurium, r²SCAN's split-off energies were typically 5% under the measured ones (in Carrier and Wei, arXiv:cond-mat/0403409), while its gaps are usually too narrow, and its spin splittings have had only one test against measurement (Sakano et al., arXiv:1205.3005)."}, "notes": ["The bands, and so the gap, were made self-consistent with spin–orbit coupling, with no atom moved.", "The crystal has an inversion, which with time reversal keeps every level twofold, so no band's spins are split.", "Coordinates of k are in the reciprocal axes of the conventional cell.", "The remaining notes are on the crystal's structure and ground state.", "The gap in r²SCAN is typically 20 to 30% too narrow, by our tests."], "values": {"r²SCAN_gap_without_the_coupling_eV": 4.72, "r²SCAN_gap_with_the_coupling_eV": 4.72, "valence_top_at": "near k = (−0.38, 0.29, 0.42)", "conduction_bottom_at": "Γ", "valence_spin_splitting_meV": 0, "valence_spin_splitting_coefficient_α_eV_Å": 0, "conduction_spin_splitting_meV": 0, "conduction_spin_splitting_coefficient_α_eV_Å": 0}, "structure": {"cell": {"a": 5.107, "b": 8.599, "c": 8.774, "alpha": 96.76, "beta": 100.57, "gamma": 106.01}, "sites": [["Na", "2i", 0.0881, 0.3126, 0.3073], ["Zn", "2i", 0.1729, 0.8826, 0.1071], ["Zn", "2i", 0.2759, 0.3874, 0.7386], ["H", "2i", 0.4164, 0.9292, 0.6244], ["P", "2i", 0.3436, 0.7436, 0.4194], ["P", "2i", 0.408, 0.25, 0.06], ["O", "2i", 0.0896, 0.5937, 0.3469], ["O", "2i", 0.2244, 0.1153, 0.1297], ["O", "2i", 0.2258, 0.2376, 0.8911], ["O", "2i", 0.2941, 0.814, 0.5834], ["O", "2i", 0.3078, 0.7719, 0.9487], ["O", "2i", 0.368, 0.8804, 0.3205], ["O", "2i", 0.3881, 0.3049, 0.551], ["O", "2i", 0.4394, 0.4133, 0.1619]], "relaxed_in": "r²SCAN", "starting_structure": "a measured one from the Crystallography Open Database"}, "ground_state": {"method": "r²SCAN", "program": "dft", "energy_above_hull_meV_per_atom": 0, "magnetic_order": "none"}, "notes_on_the_results": {"notes": ["Without the coupling, neither edge is a threefold level that lies clear of the other bands, so no split-off energy is given."]}, "run_times": {"this_property": ["r²SCAN+SOC single point with band energies (28 atoms, 36 k-points, with a search for the band edges over many further k-points): 35 s on 16 vCPUs (AMD EPYC)."]}}